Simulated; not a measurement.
{"fragment": "CH3CHCH3", "formula": "C3H7", "face": "tetragonal WSi₂(112)", "about": "Part of a network of reactions for the thermal atomic layer deposition of WSi2 on itself. The slab was cut from the crystal at rev-vdW-DF2's lattice (a = 3.226, c = 7.858 Å), and is 8.4 Å thick, with its lowest 57% of atoms held and Si outermost. In rev-vdW-DF2 it had the lowest surface energy of 19 endings of 9 low-index faces that aren't polar, each in its smallest cell, at chemical potentials midway between those of the film's equilibria with its two neighbouring solids. In rev-vdW-DF2's tests of this slab with Cl, CO and an adatom, a finer k-mesh than the energies' moved an energy of adsorption by up to 0.005 eV (0.3%), a wider cell (where the site was the same) by 0.04 eV (2.4%), and more held layers by 0.09 eV (5.5%), where the percentages are of those energies' mean size. Its outer atoms shift off their symmetric places, in patterns that lie within 0.02 eV a cell of one another. The film is taken to be this form of the crystal, though it may grow in another, or be amorphous.", "method": "Plane-wave PAW DFT. rev-vdW-DF2 made the structures and vibrations, from starts that learned potentials proposed, and r²SCAN+rVV10, optB88-vdW and RPBE are single points on those structures. optB88-vdW is close kin to rev-vdW-DF2, so their agreement shows little, and RPBE has no dispersion, so it binds large fragments too weakly. A star marks what is adsorbed. Each fragment is alone in its cell on a clean face, where a film that grows is crowded and rough. Energies are electronic, with no zero-point energy unless they say so. The slab is W24Si60, with its lowest 48 atoms held, in a cell of 1.24 nm² by 25 Å, with a dipole correction. Its k-mesh is 2×2 shifted for structures and 3×3 for energies, which are extrapolated from a Gaussian smearing of 0.2 eV. Each energy had a search for lower electronic states. rev-vdW-DF2's also tested for a magnet, and the other methods have spin only where it found one. Free molecules and solids were relaxed in rev-vdW-DF2 too, in cells and meshes of their own, and each method has one cutoff for them and the slab. Atoms count as bonded within 1.22 times the sum of their covalent radii plus 0.1 Å, and hollows of different stacking aren't told apart. Wavenumbers are with the slab held still, so by the reduced mass the stretch of a bond to one of its atoms is too low, by up to about half where that atom is much the lighter.", "search": "The learned potential PET-MAD relaxed 48 starts, which were made by docking it at random sites. It then tried 32 changes to the lowest. Another learned potential relaxed 96 more starts. DFT relaxed 3 of the proposed structures.", "known_errors": ["Against 9 binding energies of H, O and small molecules on Ru, Rh and Ir, derived from measurements, the mean absolute error was 0.33 eV (29% of the mean size) in rev-vdW-DF2, 0.49 (43%) in r²SCAN+rVV10, 0.33 (29%) in optB88-vdW and 0.29 (25%) in RPBE. In rev-vdW-DF2, all of them were too strong. RPBE's error is mostly that of NH₃ and two alkanes, which it binds too weakly or not at all. In rev-vdW-DF2, 7 differences between them of over 0.2 eV (0.61 on average) were 25% off, and 100% had the right sign. So rev-vdW-DF2 missed our pass mark (0.2 eV and 25%, with differences under 50% off and 85% right in sign). Trends between faces are barely tested. No measured case had a halogen, a precursor or a large ligand, or was on Mo or a compound.", "A random 75 early fragments were searched again, about three times as hard and from another seed. In rev-vdW-DF2 that found a state over 0.1 eV lower (3% of a mean formation energy) in 6 of them, by at most 0.8 eV. The larger ones among them had had about 50 to 65 starts on PET-MAD, where later ones have 112."], "formation_energy_eV": {"reaction": "3 CH4(g) → CH3CHCH3* + 2.5 H2(g)", "rev-vdW-DF2": 0.71, "r²SCAN+rVV10": 0.82, "optB88-vdW": 0.66, "RPBE": 1.62, "range": "0.96 eV, 101% of their mean size (0.16 eV without RPBE)", "signs": "agree"}, "in_rev-vdW-DF2": {"bonded": "C to 1 Si", "bonds_to_the_slab_Å": {"C5–Si(s)": [1.93]}, "own_bonds_Å": {"C1–C5": 1.53, "C5–C7": 1.53}, "bader_charge_e": -0.6, "bader_charges_e": {"C1": 0.02, "C5": -0.59, "C7": 0.02}, "work_function_eV": {"clean": 4.63, "with_it": 4.41}, "largest_move_of_a_slab_atom_Å": 0.13, "structure_Å": "C1 0.00 0.00 2.61; H2 -1.05 0.13 2.31; H3 0.04 0.00 3.71; H4 0.56 0.88 2.26; C5 0.60 -1.29 2.05; H6 -0.03 -2.15 2.34; C7 2.02 -1.51 2.59; H8 2.47 -2.45 2.22; H9 2.02 -1.55 3.69; H10 2.69 -0.69 2.29; Si(s) 0.61 -1.30 0.13"}, "run_times": ["a search for a fragment's poses with the learned potential PET-MAD (94 atoms): 220 s on 16 vCPUs (AMD EPYC).", "relaxations with a learned potential, and not DFT (94 atoms): 17 s on one shared H100.", "rev-vdW-DF2 relaxation of a slab, 4 runs (84 to 94 atoms): 26 to 168 s each on 16 vCPUs (AMD EPYC).", "rev-vdW-DF2 single point on a slab, with a search for lower electronic states, 3 runs (84 to 94 atoms): 16 to 182 s each on 16 vCPUs (AMD EPYC).", "r²SCAN+rVV10 single point on a slab, with a search for lower electronic states, 2 runs (84 to 94 atoms): 82 to 97 s each on 16 vCPUs (AMD EPYC).", "optB88-vdW single point on a slab, with a search for lower electronic states, 2 runs (84 to 94 atoms): 29 to 42 s each on 16 vCPUs (AMD EPYC).", "RPBE single point on a slab, with a search for lower electronic states, 2 runs (84 to 94 atoms): 19 to 27 s each on 16 vCPUs (AMD EPYC).", "rev-vdW-DF2 force constants of an adsorbate by finite differences in the DFT code, 2 runs (94 atoms): 311 to 404 s each on 16 vCPUs (AMD EPYC)."]}